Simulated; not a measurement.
{"material": "amorphous In₅₄Sn₃₂Si₁₄ oxide", "family": "amorphous oxide semiconductors", "design": {"base": "In", "second": "Si", "second_percent": 14, "third": "Sn", "third_percent": 32, "fourth": null, "fourth_percent": 0}, "nominal_atomic_percent": {"In": 19.78, "O": 63.37, "Si": 5.13, "Sn": 11.72}, "method": "One cell of this glass, which learned potentials quenched from the melt and DFT then relaxed. One cell's values scatter about the glass's. Springs kept the hot anions from pairing. So fast a quench leaves more disorder than a real glass has, and the composition may really crystallise or unmix. VASP then calculated the cells in r²SCAN+rVV10 at one k-point, without spin. A cell counts as relaxed if no force is over 0.15 eV/Å. A learned potential proposes how the ions follow a strain or a field, and directions in which it slides are pinned. That can leave one cell's modulus a fifth too high. The moduli are Voigt's averages, an upper bound. Neighbours are counted within 1.32 times the cation's usual distance to its three nearest anions, and their means are over the cations. The mean bond length averages each kind of bond's median. The formation energy is from the elements' crystals and molecules, whose runs had their own cutoff and k-meshes, with no correction. The electrons' responses are plain r²SCAN's. ε∞ is from our DFT code, by perturbation theory on a 3×3×3 mesh, with the cells as VASP had relaxed them. The ions' part of κ is VASP's, with Born charges from a finite field at one k-point. The spectrum is VASP's, of independent electrons on a 3×3×3 mesh, with the empty bands raised by HSE06's shift. Tauc's line is fitted where α is 30,000 to 200,000 per cm, and no gap is given where it ends well below the cells' lowest transitions. The index is at 633 nm, from our DFT code's ε∞, with that spectrum's dispersion.", "check_against_measurements": {"summary": "Against measurements on dense films and bulk glasses of oxides and oxynitrides, this method's mean error, and its root-mean-square error in a change, were: density 1% low and 5% (45 cases); Young's modulus 18% low and 21% (29 cases); index 1% high and 3% (34 cases); dielectric constant κ 3% low and 37% (76 cases); Tauc gap 13% low and 23% (31 cases, and 1 with no value). Over amorphous materials of all sorts, they were 1% high and 2% for 50 bond lengths, and 1% high and 13% for 53 coordination numbers. No formation energy or thermal conductivity was compared. Those cases had ε∞ from VASP's finite field at one k-point, so the index and κ with our DFT code's ε∞ haven't been compared with measurements.", "properties": {"density": {"bar": "met", "least_change_taken_as_resolved": "12%"}, "Young's modulus": {"bar": "missed, with an error in a change of 21% (23% among films), against a bar of 11% and 64% for predicting no change", "least_change_taken_as_resolved": "26%"}, "refractive index": {"bar": "missed, with an error in a change of 4.1% among films, against a bar of 3.5% and 19% for predicting no change", "least_change_taken_as_resolved": "7%"}, "dielectric constant κ": {"bar": "missed, with an error in a change of 37% (45% among films), against a bar of 15% and 90% for predicting no change", "least_change_taken_as_resolved": "57%"}, "mean bond length": {"bar": "missed, with an error in a change of 2.7% among films, against a bar of 2% and 22% for predicting no change", "least_change_taken_as_resolved": "4%"}, "mean coordination number": {"bar": "missed, with an error in a change of 13% (15% among films), against a bar of 10% and 69% for predicting no change", "least_change_taken_as_resolved": "17%"}}}, "atoms_in_the_cell": {"In": 20, "O": 64, "Si": 5, "Sn": 12}, "density_g_per_cm3": 6.307, "youngs_modulus_gpa": 108.163, "mean_coordination": 5.568, "mean_bond_length_angstrom": 2.063, "formation_energy_ev_per_atom": -1.956, "static_dielectric_constant": 15.703, "refractive_index": 2.076, "bulk_modulus_gpa": 106.024, "shear_modulus_gpa": 40.664, "electronic_dielectric_constant": 4.111, "hse06_gap_between_levels_at_gamma_ev": 2.34, "failures": [], "structure_from_the_learned_potential": {"cubic_cell_side_angstrom": 10.91, "positions_angstrom": {"In": [[2.894, 4.229, 6.983], [3.561, 10.633, 0.736], [6.692, 8.648, 4.901], [0.749, 10.863, 2.419], [9.456, 8.784, 7.215], [9.026, 10.404, 10.634], [6.078, 2.255, 6.192], [3.413, 1.027, 7.713], [5.17, 4.518, 9.103], [6.324, 8.936, 8.264], [7.581, 0.488, 3.141], [1.791, 9.74, 5.828], [6.012, 7.957, 0.33], [3.388, 2.296, 2.879], [0.905, 4.698, 2.864], [8.537, 6.018, 9.66], [7.217, 5.782, 6.595], [3.583, 8.434, 2.892], [1.601, 2.328, 10.769], [9.534, 2.334, 8.608]], "O": [[1.011, 0.578, 4.625], [10.887, 8.612, 5.815], [9.384, 7.23, 3.199], [10.866, 3.671, 0.242], [2.819, 0.615, 9.877], [10.55, 2.802, 5.551], [5.159, 3.825, 0.188], [7.657, 1.9, 7.838], [7.254, 4.268, 3.322], [2.175, 6.341, 10.651], [5.973, 1.847, 9.954], [9.744, 4.374, 2.77], [1.588, 8.693, 9.793], [4.678, 8.26, 4.665], [7.628, 1.787, 4.844], [1.683, 10.768, 7.548], [0.134, 10.895, 0.297], [2.051, 9.167, 1.517], [1.217, 5.421, 7.569], [9.411, 1.807, 2.728], [0.378, 5.732, 4.818], [3.879, 5.87, 8.044], [9.742, 8.428, 0.817], [2.155, 8.191, 4.449], [8.224, 4.921, 0.63], [7.252, 10.53, 9.412], [7.473, 7.615, 1.812], [4.597, 3.951, 2.732], [4.767, 6.312, 10.566], [10.541, 6.495, 10.137], [2.061, 1.278, 1.593], [5.934, 4.289, 5.833], [6.882, 6.532, 4.459], [2.39, 3.795, 9.46], [7.083, 4.971, 8.549], [7.429, 7.792, 9.704], [0.489, 1.681, 9.016], [3.602, 5.442, 5.234], [3.743, 10.6, 5.953], [7.593, 9.368, 6.676], [4.512, 6.494, 2.526], [4.897, 9.244, 1.447], [7.099, 2.245, 1.502], [2.336, 4.028, 1.449], [3.441, 10.739, 3.315], [8.739, 4.563, 5.754], [2.099, 2.375, 6.413], [4.522, 1.823, 4.693], [9.121, 6.696, 7.349], [8.211, 9.393, 3.78], [4.666, 1.443, 1.316], [8.831, 1.727, 10.46], [2.771, 8.176, 7.339], [5.546, 0.542, 7.675], [8.167, 10.153, 1.546], [10.524, 9.321, 3.015], [4.462, 2.975, 7.711], [1.035, 6.714, 2.289], [1.665, 3.037, 3.918], [5.817, 7.377, 6.889], [9.953, 4.355, 8.494], [5.939, 10.613, 4.294], [4.665, 8.839, 9.55], [9.997, 9.957, 8.791]], "Si": [[8.895, 8.756, 2.341], [5.779, 2.341, 0.582], [6.673, 0.987, 8.789], [4.418, 0.178, 4.561], [1.08, 2.12, 5.159]], "Sn": [[8.907, 3.182, 4.284], [10.403, 5.236, 6.59], [0.268, 7.633, 4.042], [8.136, 5.845, 2.517], [0.781, 4.962, 9.628], [0.726, 7.789, 0.542], [3.906, 5.187, 1.132], [3.929, 7.18, 6.144], [9.034, 3.03, 1.061], [5.402, 5.13, 4.073], [3.219, 7.476, 9.238], [0.942, 10.6, 9.348]]}}, "structure_relaxed_by_dft": {"cubic_cell_side_angstrom": 10.875, "positions_angstrom": {"In": [[2.917, 4.233, 6.973], [3.492, 10.574, 0.787], [6.715, 8.608, 4.876], [0.344, 0.265, 2.459], [9.429, 8.787, 7.167], [8.977, 10.33, 10.563], [6.07, 2.23, 6.181], [3.4, 1.031, 7.715], [5.157, 4.517, 9.103], [6.262, 8.941, 8.219], [7.524, 0.46, 3.101], [1.779, 9.718, 5.793], [5.979, 7.971, 0.331], [3.345, 2.23, 2.907], [0.882, 4.66, 2.803], [8.504, 6.039, 9.662], [7.191, 5.768, 6.607], [3.604, 8.388, 2.864], [1.67, 2.342, 10.756], [9.536, 2.293, 8.517]], "O": [[0.941, 0.588, 4.637], [10.842, 8.593, 5.749], [9.377, 7.185, 3.161], [10.862, 3.669, 0.287], [2.818, 0.603, 9.863], [10.476, 2.771, 5.596], [5.206, 3.836, 0.239], [7.632, 1.875, 7.795], [7.211, 4.215, 3.314], [2.157, 6.321, 10.59], [5.969, 1.877, 9.934], [9.688, 4.299, 2.774], [1.493, 8.654, 9.677], [4.701, 8.245, 4.626], [7.629, 1.757, 4.798], [1.653, 10.773, 7.502], [0.096, 10.803, 0.296], [2.185, 8.969, 1.39], [1.239, 5.442, 7.546], [9.507, 1.71, 2.668], [0.362, 5.704, 4.787], [3.888, 5.879, 8.018], [9.672, 8.356, 0.755], [2.188, 8.127, 4.448], [8.201, 4.908, 0.65], [7.193, 10.491, 9.423], [7.444, 7.592, 1.811], [4.532, 3.904, 2.773], [4.753, 6.302, 10.56], [10.5, 6.455, 10.108], [1.977, 1.237, 1.628], [5.927, 4.264, 5.837], [6.893, 6.489, 4.433], [2.425, 3.793, 9.416], [7.075, 4.963, 8.558], [7.39, 7.803, 9.661], [0.522, 1.715, 9.031], [3.599, 5.423, 5.22], [3.744, 10.538, 5.962], [7.563, 9.372, 6.653], [4.561, 6.453, 2.534], [4.966, 9.293, 1.492], [7.104, 2.179, 1.529], [2.343, 3.99, 1.419], [3.446, 10.714, 3.323], [8.715, 4.578, 5.744], [2.095, 2.391, 6.406], [4.523, 1.804, 4.715], [9.102, 6.703, 7.336], [8.241, 9.364, 3.763], [4.613, 1.451, 1.304], [8.799, 1.734, 10.384], [2.738, 8.168, 7.298], [5.515, 0.512, 7.688], [8.155, 10.116, 1.531], [10.557, 9.264, 2.889], [4.47, 2.962, 7.706], [1.036, 6.661, 2.261], [1.604, 3.017, 3.906], [5.798, 7.367, 6.852], [9.953, 4.323, 8.447], [5.954, 10.576, 4.315], [4.613, 8.822, 9.523], [9.935, 10.041, 8.688]], "Si": [[8.883, 8.703, 2.304], [5.769, 2.325, 0.61], [6.651, 0.989, 8.783], [4.424, 0.154, 4.574], [1.051, 2.126, 5.182]], "Sn": [[8.876, 3.181, 4.306], [10.383, 5.262, 6.579], [0.3, 7.604, 3.995], [8.08, 5.823, 2.537], [0.791, 4.942, 9.584], [0.724, 7.782, 0.527], [3.913, 5.162, 1.153], [3.902, 7.187, 6.094], [9.023, 3.019, 1.022], [5.384, 5.087, 4.079], [3.17, 7.469, 9.193], [0.933, 10.589, 9.312]]}}, "run_times": ["r²SCAN response to a field in our DFT code, 4 runs (101 atoms): 28 to 35 s each on one H100."]}